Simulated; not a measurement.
{"formula": "Ag2GeF6", "space_group": "P2_1/c", "property": "infrared spectrum", "method": {"name": "r²SCAN, from the harmonic vibrations at Γ and the Born charges", "program": "dft", "known_error": "In our tests of r²SCAN on 200 measured infrared and Raman lines of 41 crystals, half of the frequencies were within 1.6% and nine in ten within 7%, soft ones worst, but no intensity was compared with a measurement."}, "notes": ["By symmetry, the optical modes are 12Ag + 12Bg, seen in Raman spectra alone; and 14Au + 13Bu, seen in infrared spectra alone.", "Only a few kinds of bond are examined in naming a mode's motion, so it may also stretch others.", "The lines are at their harmonic, transverse frequencies. Stability away from Γ wasn't calculated. Intensities are areas, averaged over directions and for a mole of the formula as it's written. A relative one has the largest as 100, and is null where symmetry forbids the line. Brackets give the direction of the field that is absorbed. Only the main shares of the kinetic energy are given.", "The remaining notes are on the crystal's structure and ground state.", "The crystal lies 6 meV per atom above another structure of this formula, one from Alexandria in space group P2_1/c too but with its atoms arranged differently.", "r²SCAN puts Cu's and Ag's filled d levels too high, so such a compound's gap is typically 1 to 2 eV too narrow, and can close."], "caution": "Some of these results are doubtful; see the notes after them.", "structure": {"cell": {"a": 5.76, "b": 5.705, "c": 9.539, "beta": 125.2}, "sites": [["Ag", "4e", 0.2754, 0.0441, 0.761], ["Ge", "2a", 0, 0, 0], ["F", "4e", 0.1223, 0.0342, 0.2206], ["F", "4e", 0.2257, 0.7463, 0.0575], ["F", "4e", 0.2872, 0.1852, 0.0399]], "relaxed_in": "r²SCAN", "starting_structure": "a calculated one from the Alexandria database"}, "values": {"infrared_active_lines": 27, "strongest_line_cm-1": 574, "its_intensity_km_per_mol": 233, "total_intensity_km_per_mol": 1679, "highest_polar_longitudinal_frequency_cm-1": 628, "lines": [{"frequency_cm-1": 29, "symmetry": "Au (∥ b)", "relative_intensity": 0, "raman_active": false, "kinetic_energy": "Ag 58%, F 24%, Ge 18%"}, {"frequency_cm-1": 41, "symmetry": "Ag", "relative_intensity": null, "raman_active": true, "kinetic_energy": "Ag 51%, F 49%"}, {"frequency_cm-1": 43, "symmetry": "Bg", "relative_intensity": null, "raman_active": true, "kinetic_energy": "F 55%, Ag 45%", "motion": "turns GeF₆ groups"}, {"frequency_cm-1": 49, "symmetry": "Bu (⊥ b)", "relative_intensity": 0, "raman_active": false, "kinetic_energy": "Ag 50%, F 26%, Ge 24%"}, {"frequency_cm-1": 59, "symmetry": "Ag", "relative_intensity": null, "raman_active": true, "kinetic_energy": "Ag 80%, F 20%"}, {"frequency_cm-1": 60, "symmetry": "Bg", "relative_intensity": null, "raman_active": true, "kinetic_energy": "Ag 52%, F 48%"}, {"frequency_cm-1": 63, "symmetry": "Au (∥ b)", "relative_intensity": 0, "raman_active": false, "kinetic_energy": "Ag 92%"}, {"frequency_cm-1": 75, "symmetry": "Bg", "relative_intensity": null, "raman_active": true, "kinetic_energy": "F 66%, Ag 34%", "motion": "turns GeF₆ groups"}, {"frequency_cm-1": 75, "symmetry": "Ag", "relative_intensity": null, "raman_active": true, "kinetic_energy": "Ag 66%, F 34%"}, {"frequency_cm-1": 87, "symmetry": "Bg", "relative_intensity": null, "raman_active": true, "kinetic_energy": "Ag 88%"}, {"frequency_cm-1": 89, "symmetry": "Ag", "relative_intensity": null, "raman_active": true, "kinetic_energy": "F 77%, Ag 23%", "motion": "turns GeF₆ groups"}, {"frequency_cm-1": 99, "symmetry": "Bu (⊥ b)", "relative_intensity": 29, "raman_active": false, "kinetic_energy": "Ag 49%, F 33%, Ge 18%"}, {"frequency_cm-1": 103, "symmetry": "Bu (⊥ b)", "relative_intensity": 9, "raman_active": false, "kinetic_energy": "Ag 43%, F 37%, Ge 20%", "motion": "shifts GeF₆ groups"}, {"frequency_cm-1": 106, "symmetry": "Ag", "relative_intensity": null, "raman_active": true, "kinetic_energy": "Ag 65%, F 35%"}, {"frequency_cm-1": 108, "symmetry": "Au (∥ b)", "relative_intensity": 0, "raman_active": false, "kinetic_energy": "F 52%, Ge 45%", "motion": "shifts GeF₆ groups"}, {"frequency_cm-1": 110, "symmetry": "Bg", "relative_intensity": null, "raman_active": true, "kinetic_energy": "F 59%, Ag 41%", "motion": "turns GeF₆ groups"}, {"frequency_cm-1": 113, "symmetry": "Au (∥ b)", "relative_intensity": 22, "raman_active": false, "kinetic_energy": "Ag 38%, F 36%, Ge 26%", "motion": "shifts GeF₆ groups"}, {"frequency_cm-1": 125, "symmetry": "Bu (⊥ b)", "relative_intensity": 23, "raman_active": false, "kinetic_energy": "Ag 45%, F 34%, Ge 21%"}, {"frequency_cm-1": 129, "symmetry": "Au (∥ b)", "relative_intensity": 3, "raman_active": false, "kinetic_energy": "Ag 51%, F 32%, Ge 17%"}, {"frequency_cm-1": 137, "symmetry": "Bg", "relative_intensity": null, "raman_active": true, "kinetic_energy": "F 62%, Ag 38%", "motion": "turns GeF₆ groups"}, {"frequency_cm-1": 148, "symmetry": "Ag", "relative_intensity": null, "raman_active": true, "kinetic_energy": "F 88%", "motion": "turns GeF₆ groups"}, {"frequency_cm-1": 209, "symmetry": "Au (∥ b)", "relative_intensity": 4, "raman_active": false, "kinetic_energy": "F 98%", "motion": "bends GeF₆ groups"}, {"frequency_cm-1": 211, "symmetry": "Bu (⊥ b)", "relative_intensity": 4, "raman_active": false, "kinetic_energy": "F 100%", "motion": "bends GeF₆ groups"}, {"frequency_cm-1": 212, "symmetry": "Au (∥ b)", "relative_intensity": 0, "raman_active": false, "kinetic_energy": "F 98%", "motion": "bends GeF₆ groups"}, {"frequency_cm-1": 226, "symmetry": "Bu (⊥ b)", "relative_intensity": 2, "raman_active": false, "kinetic_energy": "F 95%", "motion": "bends GeF₆ groups"}, {"frequency_cm-1": 232, "symmetry": "Au (∥ b)", "relative_intensity": 3, "raman_active": false, "kinetic_energy": "F 97%", "motion": "bends GeF₆ groups"}, {"frequency_cm-1": 248, "symmetry": "Bu (⊥ b)", "relative_intensity": 4, "raman_active": false, "kinetic_energy": "F 95%", "motion": "bends GeF₆ groups"}, {"frequency_cm-1": 310, "symmetry": "Ag", "relative_intensity": null, "raman_active": true, "kinetic_energy": "F 100%", "motion": "bends GeF₆ groups"}, {"frequency_cm-1": 314, "symmetry": "Bg", "relative_intensity": null, "raman_active": true, "kinetic_energy": "F 100%", "motion": "bends GeF₆ groups"}, {"frequency_cm-1": 324, "symmetry": "Bu (⊥ b)", "relative_intensity": 83, "raman_active": false, "kinetic_energy": "F 66%, Ge 34%", "motion": "bends GeF₆ groups"}, {"frequency_cm-1": 326, "symmetry": "Au (∥ b)", "relative_intensity": 74, "raman_active": false, "kinetic_energy": "F 67%, Ge 33%", "motion": "bends GeF₆ groups"}, {"frequency_cm-1": 327, "symmetry": "Ag", "relative_intensity": null, "raman_active": true, "kinetic_energy": "F 100%", "motion": "bends GeF₆ groups"}, {"frequency_cm-1": 330, "symmetry": "Ag", "relative_intensity": null, "raman_active": true, "kinetic_energy": "F 100%", "motion": "bends GeF₆ groups"}, {"frequency_cm-1": 331, "symmetry": "Bu (⊥ b)", "relative_intensity": 93, "raman_active": false, "kinetic_energy": "F 65%, Ge 34%", "motion": "bends GeF₆ groups"}, {"frequency_cm-1": 334, "symmetry": "Bg", "relative_intensity": null, "raman_active": true, "kinetic_energy": "F 99%", "motion": "bends GeF₆ groups"}, {"frequency_cm-1": 337, "symmetry": "Au (∥ b)", "relative_intensity": 16, "raman_active": false, "kinetic_energy": "F 70%, Ge 29%", "motion": "bends GeF₆ groups"}, {"frequency_cm-1": 338, "symmetry": "Bu (⊥ b)", "relative_intensity": 8, "raman_active": false, "kinetic_energy": "F 73%, Ge 26%", "motion": "bends GeF₆ groups"}, {"frequency_cm-1": 352, "symmetry": "Bg", "relative_intensity": null, "raman_active": true, "kinetic_energy": "F 100%", "motion": "bends GeF₆ groups"}, {"frequency_cm-1": 361, "symmetry": "Au (∥ b)", "relative_intensity": 0, "raman_active": false, "kinetic_energy": "F 79%, Ge 20%", "motion": "bends GeF₆ groups"}, {"frequency_cm-1": 462, "symmetry": "Ag", "relative_intensity": null, "raman_active": true, "kinetic_energy": "F 100%", "motion": "stretches Ge–F antisymmetrically"}, {"frequency_cm-1": 470, "symmetry": "Bg", "relative_intensity": null, "raman_active": true, "kinetic_energy": "F 100%", "motion": "stretches Ge–F antisymmetrically"}, {"frequency_cm-1": 471, "symmetry": "Ag", "relative_intensity": null, "raman_active": true, "kinetic_energy": "F 100%", "motion": "stretches Ge–F antisymmetrically"}, {"frequency_cm-1": 487, "symmetry": "Bg", "relative_intensity": null, "raman_active": true, "kinetic_energy": "F 100%", "motion": "stretches Ge–F antisymmetrically"}, {"frequency_cm-1": 574, "symmetry": "Au (∥ b)", "relative_intensity": 100, "raman_active": false, "kinetic_energy": "F 73%, Ge 27%", "motion": "stretches Ge–F antisymmetrically"}, {"frequency_cm-1": 578, "symmetry": "Bu (⊥ b)", "relative_intensity": 64, "raman_active": false, "kinetic_energy": "F 72%, Ge 27%", "motion": "stretches Ge–F antisymmetrically"}, {"frequency_cm-1": 581, "symmetry": "Bu (⊥ b)", "relative_intensity": 98, "raman_active": false, "kinetic_energy": "F 74%, Ge 26%", "motion": "stretches Ge–F antisymmetrically"}, {"frequency_cm-1": 590, "symmetry": "Bu (⊥ b)", "relative_intensity": 67, "raman_active": false, "kinetic_energy": "F 73%, Ge 27%", "motion": "stretches Ge–F antisymmetrically"}, {"frequency_cm-1": 591, "symmetry": "Au (∥ b)", "relative_intensity": 12, "raman_active": false, "kinetic_energy": "F 73%, Ge 27%", "motion": "stretches Ge–F antisymmetrically"}, {"frequency_cm-1": 599, "symmetry": "Bg", "relative_intensity": null, "raman_active": true, "kinetic_energy": "F 100%", "motion": "stretches Ge–F symmetrically"}, {"frequency_cm-1": 601, "symmetry": "Ag", "relative_intensity": null, "raman_active": true, "kinetic_energy": "F 100%", "motion": "stretches Ge–F symmetrically"}, {"frequency_cm-1": 609, "symmetry": "Au (∥ b)", "relative_intensity": 0, "raman_active": false, "kinetic_energy": "F 69%, Ge 31%", "motion": "stretches Ge–F antisymmetrically"}]}, "ground_state": {"method": "r²SCAN", "program": "dft", "energy_above_hull_meV_per_atom": 6, "magnetic_order": "none"}, "notes_on_the_results": {"notes": ["The second strongest line, at 581 cm⁻¹, is 98% as strong as the strongest, so a small error could make them change places.", "The Born charges, as means over directions and each element's atoms, are 1.38 for Ag, 3.54 for Ge and −1.05 for F. A line's dipole needn't follow from the mean Born charges, since their principal values run from −1.42 to −0.75 for F."]}, "run_times": {"this_property": ["r²SCAN DFPT Γ-point phonons, permittivity and Born charges with their ground state (18 atoms, 60 k-points, further k-points of its own for the field's response): 90 s on 16 vCPUs (AMD EPYC)."]}}